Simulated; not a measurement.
{"formula": "LiNd2Si2", "space_group": "P4/mbm", "property": "magnetic ground state among collinear orders", "method": {"name": "r²SCAN", "program": "our DFT code", "known_error": "On metals with no moment on V to Ni or in an f shell in our tests, it told rightly whether a magnet has a net moment or is an antiferromagnet in 4 of 7, gave moments to 7 of 18 that have no magnetic order, and made weak magnets' moments several times too large. Its competing phases and elements may have used one too. Put on one zero, their energies agreed within 0.13 meV per atom in nine of ten, but about one magnetic run in fifty ended in another state."}, "notes": ["The moments are spins alone, and a site's is that within a sphere whose radius is about 0.4 of its atom's shortest bond.", "Nd is calculated as trivalent, with its 4f electrons held in the core, so their moment and levels are left out. Its PAW file is pslibrary's, regenerated with an added f projector that was set by agreement with VASP."], "caution": "Some of these results are doubtful; see the notes after them.", "values": {"magnetic_order_without_4f_moments": "ferromagnetic", "kind_of_order_is_decided_in_this_method": false, "net_moment_without_4f_moments_μB_per_formula_unit": 0.86, "magnetisation_without_4f_moments_T": 0.083, "site_moments_without_4f_moments_μB": {"Li": 0.08, "Nd": 0.1}, "spin_polarisation_at_fermi_level_percent_without_4f_moments": -32, "list_of_orders": [{"order": "parallel spins", "energy_meV_per_magnetic_atom": 0}, {"order": "no moments", "energy_meV_per_magnetic_atom": 25}]}, "structure": {"cell": {"a": 7.501, "c": 4.251}, "sites": [["Li", "2a", 0, 0, 0], ["Nd", "4h", 0.1805, 0.6805, 0.5], ["Si", "4g", 0.3868, 0.8868, 0]], "relaxed_in": "r²SCAN", "starting_structure": "a calculated one from the Materials Project"}, "ground_state": {"method": "r²SCAN", "program": "our DFT code", "energy_above_hull_meV_per_atom": 40}, "notes_on_the_results": {"notes": ["A rougher run with slight opposed spins ended close enough in energy to parallel spins that those may not be the lowest, so the kind of order isn't decided.", "By their coarse meshes of k-points, the list's energies can be several meV off.", "Its only moments lie outside the 4f shells of Nd. The real crystal's order would be set by the 4f moments, which are left out.", "The polarisation is averaged over about 0.1 eV, and is negative since it favours the minority spin.", "DFT often gives a metal weak moments, outside its 4f shells, that the real one lacks, so this one's may not be real. In the real crystal, ordered 4f spins can induce such weak moments, and set their order.", "This is the lowest state found from seven collinear starts. The list's distances and energies, per Nd, are from rougher runs with fewer k-points, on the structure relaxed from parallel spins. With the two compared states relaxed and with the full k-points, the best other state lies 19.3 meV per Nd higher. Most of the moment lies outside the spheres of the atoms that count as magnetic, so these energies aren't couplings between those atoms' spins. One rougher run, whose opposed spins are slight within the atomic spheres, ended 7.1 meV per Nd above parallel spins, and isn't counted among the other states. So parallel spins may lead by less or not at all."]}}